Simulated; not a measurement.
{"reaction": "SiF4 → SiF3 + F", "what": "Loss of F from silicon tetrafluoride as a radical, in the gas", "about": "Each species is calculated as one uncharged molecule in vacuum, in its lowest form found, whatever its form in a real solid, liquid or vapour. Molecules are chosen to fill series, and some have never been made.", "series": ["Loss of F from MF4 as a radical, in the gas", "Loss of X from SiF3X as a radical, in the gas", "Loss of X from SiX4 as a radical, in the gas", "Loss of F from SiF3Z as a radical, in the gas", "Loss of F from SiFZ3 as a radical, in the gas", "Loss of F from SiFₙMe₄₋ₙ as a radical, in the gas", "Loss of F from SiFₙ(OH)₄₋ₙ as a radical, in the gas", "Loss of F from SiFₙ(OMe)₄₋ₙ as a radical, in the gas", "Loss of F from SiFₙ(NMe2)₄₋ₙ as a radical, in the gas", "Loss of F from SiFₙCl₄₋ₙ as a radical, in the gas", "Loss of F from SiFₙH₄₋ₙ as a radical, in the gas", "Loss of F from SiFₙ as a radical, in the gas"], "method": {"program": "The DFT code, in Gaussian basis sets, with all electrons and scalar relativity (X2C).", "structures": "Shapes, conformers and spins were searched with the learned potential OrbMol-v2. The lowest few of each spin were then relaxed in PBE0-D3(BJ), which also gave the harmonic vibrations. That used x2c-TZVPPall on C and H, and the energies' basis on other atoms.", "energies": "Single points on those structures, each with a search for lower electronic states, in x2c-TZVPPall (quadruple zeta from K on) with added diffuse functions, and with no counterpoise correction. Open shells are unrestricted, and so is a singlet where that lowers it. Each species has the spin that is lowest in ωB97M-V, which is the main method. ωB97M(2) is a double hybrid.", "CCSD(T)": "On restricted Hartree–Fock orbitals, in x2c-TZVPPall, plus MP2's change on going to x2c-QZVPPall with added diffuse functions. Hf to Hg instead have cc-pwCVTZ-PP and cc-pwCVQZ-PP, with core potentials. The valence is correlated, with any shells just under it, and the rest is frozen. It isn't extrapolated to a complete basis.", "thermal_terms": "An ideal gas at 1 bar, of rigid rotors with PBE0-D3(BJ)'s unscaled harmonic vibrations. The entropy of modes under about 100 cm⁻¹ is damped by Grimme's formula. Only one conformer counts, so entropies and free energies of floppy molecules are rough. All the methods share these terms, and the spin–orbit shift.", "charges_and_bond_orders": "Intrinsic charges and spin populations come from the DFT code's own form of intrinsic atomic orbitals, and bond orders are Wiberg–Mayer indices in similar orbitals.", "spin_orbit_coupling": "Only degenerate radicals' first-order lowering is counted, from their PBE0 orbitals, or for a free atom from the DFT code's built-in PBE atom."}, "check_against_measurements": "On 36 measured main-group bond enthalpies (nearly all to H, halogens or alkyls, and none of them to Ga or In), ωB97M-V is off by a mean of 10 kJ/mol (3.1%), and passes the marks that were set beforehand. Its changes between like molecules are 18% off, and 40 of the 40 clear ones have the right sign. The other methods' mean errors are PBE0-D3(BJ) 4.7% on 39, r²SCAN-D4 5.4% on 39, ωB97M(2) 3.3%, CCSD(T) 3.3% on 38. Cases that the two ωB97M functionals were probably fitted to don't count for those.", "check_of_the_search": "Of 139 random reactions that were searched again, with 2.5 times the effort and other random starts, 0 of 263 species and 2 of 32 saddles came out over 4 kJ/mol lower. The largest fall in a barrier was 41 kJ/mol (13%). The reaction enthalpies moved by a mean of 0.1 kJ/mol (0.04%). That leaves out 1 whose repeat hadn't ended.", "products_less_reactants": {"enthalpy_at_298_K_kJ_per_mol": {"ωB97M-V": 681.2, "PBE0-D3(BJ)": 654.2, "r²SCAN-D4": 664.1, "ωB97M(2)": 675.5, "CCSD(T)": 686.8}, "agreement": "The 5 values agree on its sign. They span 33 kJ/mol, or 5% of ωB97M-V's.", "its_parts_kJ_per_mol": {"ωB97M-V electronic energy": 689.2, "spin–orbit shift": -1.7, "PBE0-D3(BJ) zero-point energy": -10.9, "heating to 298 K": 4.5}, "PBE0-D3(BJ)_entropy_at_298_K_J_per_mol_K": 158, "ωB97M-V_Gibbs_energy_at_1_bar_kJ_per_mol": {"298 K": 634, "500 K": 602, "700 K": 570}, "D3(BJ)_dispersion's_part_of_PBE0's_value_kJ_per_mol": 1.4}, "the_broken_bond_in_PBE0-D3(BJ)": {"ligand": "F", "distances_Å": {"Si–F": 1.561}, "bond_order": 0.7, "relaxed_force_constant_N_per_m": 631, "ligand's_intrinsic_charge_e": -0.54, "ligand's_Bader_charge_e": -0.84, "electronic_energy_to_part_the_unrelaxed_fragments_kJ_per_mol": 665, "their_relaxation_afterwards_kJ_per_mol": {"the rest": -3, "the ligand": 0}}, "ceilings_on_the_rate": {"method": "A rough ceiling, as no path was searched: the equilibrium constant, times the rate at which the two products would rejoin if every collision of hard spheres 5 Å across did so, and at most kT/h. A barrier to rejoining, a change of spin or the need to line up makes the real rate lower, perhaps by powers of ten. It's the forward rate alone, in the high-pressure limit, so a small molecule at a reactor's pressure can be far slower, and a surface far faster. The rates aren't checked against measurements, and an error of 10 kJ/mol changes one 8-fold at 300 °C. The methods share their entropies, whose error can be tenfold too, and isn't in the spread.", "200 °C": {"log10_of_the_rate_per_s": {"ωB97M-V": -56.9, "PBE0-D3(BJ)": -54.0, "r²SCAN-D4": -55.0, "ωB97M(2)": -56.3, "CCSD(T)": -57.6}, "spread_across_methods_in_powers_of_ten": 3.6, "in_ωB97M-V": {"set_by": "the products' parting", "ΔH_kJ_per_mol": 682, "log10_of_the_prefactor_of_exp(−ΔH/RT)_per_s": 18.4}}, "300 °C": {"log10_of_the_rate_per_s": {"ωB97M-V": -43.8, "PBE0-D3(BJ)": -41.4, "r²SCAN-D4": -42.3, "ωB97M(2)": -43.3, "CCSD(T)": -44.3}, "spread_across_methods_in_powers_of_ten": 3.0, "in_ωB97M-V": {"set_by": "the products' parting", "ΔH_kJ_per_mol": 682, "log10_of_the_prefactor_of_exp(−ΔH/RT)_per_s": 18.4}}, "400 °C": {"log10_of_the_rate_per_s": {"ωB97M-V": -34.6, "PBE0-D3(BJ)": -32.5, "r²SCAN-D4": -33.3, "ωB97M(2)": -34.2, "CCSD(T)": -35.1}, "spread_across_methods_in_powers_of_ten": 2.5, "in_ωB97M-V": {"set_by": "the products' parting", "ΔH_kJ_per_mol": 683, "log10_of_the_prefactor_of_exp(−ΔH/RT)_per_s": 18.3}}}, "species": [{"species": "SiF4", "name": "silicon tetrafluoride", "formula": "F4Si", "spin": "singlet", "starts_relaxed": {"by the learned potential": 16, "by DFT, until clearly higher": 3}, "in_PBE0-D3(BJ)": {"bonds_to_the_centre": [{"ligand": "F", "count": 4, "distances_Å": {"Si–F": 1.561}, "bond_order": 0.7, "relaxed_force_constant_N_per_m": 631, "ligand's_intrinsic_charge_e": -0.54}], "angles_degrees": {"F–Si–F": [109]}, "centre's_charge_e": {"intrinsic": 2.17, "Bader": 3.35}, "dipole_moment_D": 0.0, "highest_filled_level_eV": -12.8, "orbital_gap_eV": 12.28, "zero_point_energy_kJ_per_mol": 33.0, "entropy_at_298_K_J_per_mol_K": 284, "strongest_harmonic_infrared_bands_[cm⁻¹,km/mol]": [[379, 132], [1026, 688]], "atoms_Å": "Si 0.000 0.000 0.000; F -0.203 -1.107 -1.082; F -1.383 0.619 0.378; F 0.654 -0.628 1.271; F 0.932 1.117 -0.567"}}, {"species": "SiF3", "name": "silicon trifluoride", "formula": "F3Si", "spin": "doublet", "⟨S²⟩_in_ωB97M-V": 0.751, "starts_relaxed": {"by the learned potential": 16, "by DFT, until clearly higher": 3}, "in_PBE0-D3(BJ)": {"bonds_to_the_centre": [{"ligand": "F", "count": 3, "distances_Å": {"Si–F": 1.581}, "bond_order": 0.73, "relaxed_force_constant_N_per_m": 555, "ligand's_intrinsic_charge_e": -0.54}], "angles_degrees": {"F–Si–F": [108]}, "centre's_charge_e": {"intrinsic": 1.63, "Bader": 2.55}, "centre's_intrinsic_spin_population": 0.83, "dipole_moment_D": 1.11, "highest_filled_level_eV": -7.92, "orbital_gap_eV": 4.48, "zero_point_energy_kJ_per_mol": 22.1, "entropy_at_298_K_J_per_mol_K": 283, "strongest_harmonic_infrared_bands_[cm⁻¹,km/mol]": [[282, 20], [399, 58], [826, 75], [954, 371]], "atoms_Å": "Si 0.000 0.000 0.000; F -1.015 0.765 0.940; F -0.079 0.652 -1.438; F 1.459 0.234 0.562"}}, {"species": "F", "name": "fluorine atom", "formula": "F", "smiles": "[F]", "spin": "doublet", "⟨S²⟩_in_ωB97M-V": 0.752}], "run_times": ["search over shapes, conformers and spins, with the learned potential OrbMol-v2, 2 runs (4 to 5 atoms): 16 to 37 s each on 4 vCPUs (AMD EPYC).", "PBE0-D3(BJ) relaxations and vibrations, in the DFT code, 3 runs (1 to 5 atoms): 4 to 34 s each on 4 vCPUs (AMD EPYC).", "single points in four functionals, with PBE0's charges and bond orders, in the DFT code, 3 runs (1 to 5 atoms): 3 to 13 s each on 4 vCPUs (AMD EPYC).", "CCSD(T) in a triple-zeta basis, and MP2 in a quadruple-zeta one, in the DFT code (5 atoms): 8 s on 8 vCPUs (AMD EPYC).", "CCSD(T) in a triple-zeta basis, and MP2 in a quadruple-zeta one, in the DFT code, 2 runs (1 to 4 atoms): 4 to 16 s each on 4 vCPUs (AMD EPYC).", "PBE0-D3(BJ) single points of the two unrelaxed fragments, in the DFT code (4 atoms): 5 s on 4 vCPUs (AMD EPYC)."]}